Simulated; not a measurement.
{"material": "amorphous Sc₀.₆Ti₀.₄O₁.₇ on Si", "family": "amorphous insulators on silicon, germanium and other cubic channels", "design": {"channel": "Si", "host": "Sc", "guest": "Ti", "share": 0.4, "nitrogen": 0}, "what": "one cell of amorphous Sc₀.₆Ti₀.₄O₁.₇", "formula": "Sc24Ti16O68", "method": "Quenched from the melt with the learned potential PET-MAD, which also gave the vibrations, and relaxed with its cell in r²SCAN (our DFT code). The gap with vibrations is from one snapshot, so its difference from the gap at rest is noisy. A gap is at Γ. It passes over one filled level for every 20 anions, and up to as many empty ones that are spread over fewer than ten atoms. The optical permittivity is from r²SCAN in VASP.", "check_against_measurements": {"summary": "This method failed its check, against internal photoemission from one group on 12 channels and photoemission from seven groups on silicon. Between channels, a change in the insulator's conduction edge over the channel's valence edge was 0.68 eV off (root mean square), where 0.5 was allowed and predicting no change gives 0.70. A change of insulator was 0.69 eV off for electrons, against 0.64, and 0.87 for holes, against 0.92. Without silica, both were about twice as far off as predicting no change. Against internal photoemission, the conduction edges of insulators other than silica lay 0.5 eV too low on silicon, on average, and 0.5 eV too high on germanium. Barriers for holes were 0.7 eV too high on average, and Al₂O₃'s and HfO₂'s on silicon 0.9 to 2.3 eV too high. Nine of the alloy channels weren't compared, SiGe among them. The channel's gap, which the barrier for electrons subtracts, is unchecked, as are the density, the permittivity and the bonds.", "properties": {}}, "caveats": ["By our own rule, a cell is partly crystallised if its cations' strongest Bragg peak is over half a perfect crystal's. Glassy ones have 0.15 to 0.4 of it, and some lie between.", "The hybrid's gaps of these glasses can miss those of real films by about 2 eV either way. Silica's is 9.9 eV against a measured 8.9 (Afanas'ev and Stesmans, 2000)."], "quench_ps": 13.8, "partly_crystallised": false, "density_g_cm3": 3.456, "optical_permittivity_zz": 4.096, "gap_ev": {"r2scan": 3.549, "hse06": 4.762, "dielectric_dependent_pbe0": 5.475, "dielectric_dependent_pbe0_with_vibrations": 5.207}, "cations": {"Sc": {"anions_around": 5.833, "median_bond_angstrom": 2.112}, "Ti": {"anions_around": 5.25, "median_bond_angstrom": 1.93}}, "largest_force_left_ev_angstrom": 0.029, "structure_from_learned_potential": {"lattice_angstrom": [[11.261, 0.0, 0.0], [0.0, 11.261, 0.0], [0.0, 0.0, 11.261]], "sites_fractional": [["O", 0.6286, 0.0513, 0.9872], ["O", 0.6225, 0.8008, 0.9634], ["O", 0.7585, 0.938, 0.1757], ["O", 0.6273, 0.5654, 0.2554], ["O", 0.482, 0.7955, 0.1354], ["O", 0.2244, 0.4596, 0.4305], ["Ti", 0.2385, 0.0507, 0.373], ["Ti", 0.4174, 0.1659, 0.6503], ["Sc", 0.8037, 0.5748, 0.607], ["O", 0.3413, 0.3078, 0.6015], ["Sc", 0.2961, 0.4262, 0.7228], ["O", 0.901, 0.603, 0.8633], ["O", 0.4842, 0.5152, 0.4601], ["Ti", 0.5139, 0.4796, 0.1207], ["Ti", 0.9457, 0.756, 0.8093], ["O", 0.7564, 0.4265, 0.4914], ["Sc", 0.6715, 0.7897, 0.1556], ["Ti", 0.1246, 0.1686, 0.8011], ["O", 0.9391, 0.455, 0.6527], ["O", 0.2152, 0.3536, 0.1694], ["Sc", 0.6232, 0.4106, 0.3694], ["Sc", 0.0667, 0.3494, 0.0637], ["Sc", 0.5679, 0.6883, 0.4103], ["O", 0.4461, 0.4092, 0.2566], ["O", 0.8474, 0.1387, 0.3196], ["O", 0.0048, 0.3697, 0.4439], ["Sc", 0.318, 0.6052, 0.4685], ["O", 0.3075, 0.1418, 0.0754], ["O", 0.1041, 0.1374, 0.4013], ["O", 0.0053, 0.1277, 0.7009], ["Sc", 0.3371, 0.8376, 0.225], ["O", 0.6629, 0.2858, 0.9081], ["O", 0.1568, 0.328, 0.7826], ["O", 0.4724, 0.3322, 0.0492], ["Ti", 0.8554, 0.2582, 0.209], ["O", 0.6322, 0.0431, 0.3978], ["Sc", 0.3828, 0.3575, 0.4267], ["O", 0.3691, 0.6038, 0.646], ["O", 0.5076, 0.1622, 0.206], ["Sc", 0.1537, 0.0516, 0.0494], ["O", 0.173, 0.6911, 0.5288], ["O", 0.544, 0.8411, 0.5447], ["O", 0.0928, 0.1945, 0.962], ["Ti", 0.532, 0.5772, 0.6954], ["Sc", 0.6155, 0.2141, 0.0772], ["Sc", 0.3804, 0.891, 0.5078], ["Sc", 0.8863, 0.9912, 0.7241], ["O", 0.8517, 0.0911, 0.868], ["O", 0.5641, 0.2289, 0.6697], ["O", 0.6404, 0.6521, 0.5744], ["Ti", 0.1979, 0.6554, 0.9823], ["O", 0.8867, 0.8741, 0.8897], ["Sc", 0.0029, 0.0443, 0.275], ["Ti", 0.4599, 0.7345, 0.9756], ["O", 0.652, 0.5067, 0.0192], ["O", 0.3092, 0.2159, 0.3338], ["O", 0.3886, 0.7416, 0.3781], ["O", 0.0256, 0.2237, 0.1997], ["O", 0.1278, 0.5066, 0.9779], ["O", 0.7017, 0.3394, 0.216], ["O", 0.2019, 0.9234, 0.4664], ["O", 0.9345, 0.3567, 0.92], ["Sc", 0.2248, 0.7056, 0.716], ["Sc", 0.8789, 0.3187, 0.5574], ["O", 0.3073, 0.8661, 0.684], ["O", 0.788, 0.2796, 0.7233], ["O", 0.9525, 0.9061, 0.374], ["O", 0.4761, 0.4314, 0.7629], ["O", 0.6875, 0.7872, 0.3373], ["Ti", 0.6271, 0.3421, 0.7614], ["O", 0.4002, 0.0761, 0.5196], ["Sc", 0.8357, 0.9984, 0.0276], ["Ti", 0.3164, 0.972, 0.8037], ["O", 0.6864, 0.5004, 0.7399], ["O", 0.6801, 0.9361, 0.7577], ["Ti", 0.5043, 0.1143, 0.3631], ["O", 0.9205, 0.4156, 0.1651], ["O", 0.4124, 0.8876, 0.9201], ["O", 0.5431, 0.6673, 0.8227], ["O", 0.1754, 0.9943, 0.881], ["Ti", 0.5719, 0.9559, 0.8804], ["O", 0.1885, 0.9871, 0.2311], ["O", 0.3201, 0.6737, 0.8772], ["Sc", 0.1292, 0.3038, 0.3325], ["O", 0.9406, 0.6518, 0.5127], ["Ti", 0.3569, 0.2631, 0.1595], ["O", 0.7971, 0.9199, 0.5602], ["O", 0.7906, 0.7275, 0.7219], ["O", 0.2293, 0.7498, 0.1063], ["O", 0.0033, 0.8491, 0.6792], ["O", 0.4676, 0.0473, 0.7787], ["Sc", 0.7723, 0.9446, 0.3624], ["Sc", 0.7214, 0.6378, 0.9053], ["Ti", 0.825, 0.2463, 0.8817], ["Sc", 0.0324, 0.8137, 0.5029], ["O", 0.4197, 0.5883, 0.0577], ["Sc", 0.7748, 0.5198, 0.1496], ["O", 0.7887, 0.6793, 0.078], ["O", 0.3977, 0.9735, 0.3318], ["O", 0.8065, 0.1892, 0.069], ["O", 0.5361, 0.2667, 0.4295], ["O", 0.9905, 0.0007, 0.1013], ["Ti", 0.6855, 0.8321, 0.6309], ["Sc", 0.0647, 0.5233, 0.5313], ["O", 0.1045, 0.7247, 0.8622], ["Sc", 0.0245, 0.4748, 0.82], ["O", 0.1526, 0.5383, 0.7006], ["O", 0.273, 0.1242, 0.7316]]}, "structure_after_r2scan": {"lattice_angstrom": [[11.46, -0.027, -0.051], [-0.027, 11.434, -0.266], [-0.051, -0.266, 10.759]], "sites_fractional": [["O", 0.6335, 0.0486, 0.9997], ["O", 0.6219, 0.7965, 0.9623], ["O", 0.7662, 0.9342, 0.1808], ["O", 0.6212, 0.5626, 0.2549], ["O", 0.488, 0.7816, 0.1413], ["O", 0.2339, 0.4499, 0.4336], ["Ti", 0.2412, 0.0547, 0.384], ["Ti", 0.4029, 0.1603, 0.6772], ["Sc", 0.8105, 0.5723, 0.604], ["O", 0.3333, 0.2987, 0.6175], ["Sc", 0.3025, 0.4391, 0.7303], ["O", 0.8922, 0.6048, 0.8466], ["O", 0.4886, 0.514, 0.4792], ["Ti", 0.5132, 0.4752, 0.116], ["Ti", 0.941, 0.7614, 0.8032], ["O", 0.7641, 0.4359, 0.4711], ["Sc", 0.6753, 0.7905, 0.1498], ["Ti", 0.1203, 0.1995, 0.7937], ["O", 0.9442, 0.4518, 0.6405], ["O", 0.2222, 0.3429, 0.1576], ["Sc", 0.6197, 0.4091, 0.3663], ["Sc", 0.0679, 0.3481, 0.0557], ["Sc", 0.5677, 0.6879, 0.4012], ["O", 0.4487, 0.4061, 0.2604], ["O", 0.8647, 0.1887, 0.3637], ["O", 0.0084, 0.3853, 0.4139], ["Sc", 0.3189, 0.6005, 0.4625], ["O", 0.3097, 0.1319, 0.0639], ["O", 0.1162, 0.1513, 0.4194], ["O", 0.9796, 0.1597, 0.7056], ["Sc", 0.3457, 0.8317, 0.226], ["O", 0.6981, 0.291, 0.9], ["O", 0.1729, 0.3471, 0.809], ["O", 0.4792, 0.3237, 0.0386], ["Ti", 0.864, 0.2769, 0.2192], ["O", 0.6363, 0.0454, 0.3903], ["Sc", 0.3887, 0.3489, 0.4405], ["O", 0.3638, 0.6037, 0.6471], ["O", 0.5144, 0.1649, 0.2022], ["Sc", 0.1476, 0.0485, 0.0578], ["O", 0.175, 0.6873, 0.5199], ["O", 0.541, 0.8364, 0.5405], ["O", 0.0907, 0.1813, 0.9532], ["Ti", 0.5332, 0.5689, 0.6708], ["Sc", 0.6305, 0.2181, 0.0726], ["Sc", 0.3804, 0.8907, 0.5149], ["Sc", 0.8932, 0.9941, 0.7165], ["O", 0.8284, 0.0908, 0.8583], ["O", 0.5466, 0.2202, 0.6991], ["O", 0.6488, 0.6535, 0.5642], ["Ti", 0.185, 0.6588, 0.9902], ["O", 0.8919, 0.8843, 0.8883], ["Sc", 0.0012, 0.0636, 0.2933], ["Ti", 0.4607, 0.7198, 0.9683], ["O", 0.645, 0.5064, 0.0098], ["O", 0.3187, 0.2131, 0.3329], ["O", 0.3887, 0.7383, 0.3786], ["O", 0.0281, 0.2312, 0.1987], ["O", 0.1153, 0.5159, 0.993], ["O", 0.7032, 0.3477, 0.2084], ["O", 0.2047, 0.9226, 0.4673], ["O", 0.9502, 0.3479, 0.8937], ["Sc", 0.2222, 0.703, 0.7154], ["Sc", 0.8801, 0.3158, 0.5179], ["O", 0.306, 0.8594, 0.689], ["O", 0.773, 0.2825, 0.6796], ["O", 0.9528, 0.9241, 0.3877], ["O", 0.4835, 0.4347, 0.7481], ["O", 0.6926, 0.785, 0.3405], ["Ti", 0.6323, 0.3432, 0.7592], ["O", 0.3993, 0.0746, 0.5332], ["Sc", 0.8329, 0.0071, 0.0313], ["Ti", 0.3056, 0.9616, 0.8239], ["O", 0.6866, 0.5029, 0.7308], ["O", 0.6511, 0.9258, 0.7625], ["Ti", 0.5079, 0.1142, 0.3614], ["O", 0.9172, 0.4179, 0.1482], ["O", 0.4113, 0.8723, 0.9303], ["O", 0.5366, 0.663, 0.8127], ["O", 0.182, 0.9396, 0.9159], ["Ti", 0.5597, 0.9515, 0.8953], ["O", 0.1803, 0.0007, 0.2383], ["O", 0.309, 0.6646, 0.8826], ["Sc", 0.1448, 0.3059, 0.3298], ["O", 0.9453, 0.6557, 0.5128], ["Ti", 0.3646, 0.2541, 0.1497], ["O", 0.7884, 0.9288, 0.571], ["O", 0.7876, 0.735, 0.7216], ["O", 0.2199, 0.7455, 0.1272], ["O", 0.0052, 0.8541, 0.6749], ["O", 0.4487, 0.0494, 0.8091], ["Sc", 0.772, 0.9379, 0.3715], ["Sc", 0.7156, 0.6368, 0.8937], ["Ti", 0.8461, 0.2422, 0.8257], ["Sc", 0.0414, 0.8122, 0.4941], ["O", 0.4195, 0.5795, 0.054], ["Sc", 0.77, 0.5194, 0.1441], ["O", 0.787, 0.6737, 0.0738], ["O", 0.397, 0.9758, 0.3315], ["O", 0.8098, 0.1795, 0.097], ["O", 0.5413, 0.2667, 0.4385], ["O", 0.9857, 0.0104, 0.113], ["Ti", 0.6798, 0.8294, 0.6302], ["Sc", 0.0654, 0.5248, 0.5217], ["O", 0.0926, 0.7105, 0.8568], ["Sc", 0.0234, 0.4904, 0.8157], ["O", 0.1543, 0.5347, 0.6942], ["O", 0.2479, 0.1088, 0.7482]]}, "run_times": ["r²SCAN and HSE06 on the channel's crystal in our DFT code (8 atoms): 26 s on 16 vCPUs (Intel Xeon).", "melt, quench and vibrations of the glass with PET-MAD, 6 runs (108 atoms): 1,281 to 2,616 s each on 4 vCPUs (AMD EPYC, Intel Xeon).", "r²SCAN relaxation of the glass in our DFT code, 6 runs (108 atoms): 129 to 663 s each on 16 vCPUs (AMD EPYC, Intel Xeon).", "levels of the glass in our DFT code, once with HSE06 and twice with dielectric-dependent PBE0, 6 runs (108 atoms): 391 to 522 s each on 16 vCPUs (AMD EPYC, Intel Xeon).", "melt and quench of the insulator on the channel with PET-MAD, 10 runs (220 atoms): 527 to 1,508 s each on 16 vCPUs (AMD EPYC, Intel Xeon).", "r²SCAN relaxation of the stack in our DFT code, 10 runs (220 atoms): 136 to 450 s each on 16 vCPUs (AMD EPYC, Intel Xeon)."]}